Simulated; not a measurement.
{"formula": "Hf6ON2", "space_group": "P-31m", "property": "plasma frequency and Fermi velocity", "method": {"name": "r²SCAN", "program": "The DFT code and BoltzTraP2 26.3.1", "known_error": "In our tests on 28 metals, its plasma frequencies missed the measured ones by 13% in the median and were mostly too high, most of all in the magnets Fe and FeSn, at 1.7 and 2.6 times the measured."}, "notes": ["BoltzTraP2 interpolated the bands from 1312 irreducible k-points. The sums over the Fermi surface are at 300 K, without spin–orbit coupling. The plasma frequency is Drude's, unscreened. All electrons are taken to have one mean free path λ, which isn't calculated. Correlations that make electrons heavier are left out."], "values": {"plasma_frequency_eV": 2.59, "rms_fermi_velocity_1e5_m_per_s": 2.45, "resistivity_times_mean_free_path_1e-16_ohm_m2": 19.8, "lowest_plasma_frequency_eV": 2.5, "highest_plasma_frequency_eV": 2.63, "resistivity_times_mean_free_path_along_best_axis_1e-16_ohm_m2": 19.7, "resistivity_times_mean_free_path_along_worst_axis_1e-16_ohm_m2": 20.1}, "structure": {"cell": {"a": 5.575, "c": 5.11}, "sites": [["Hf", "6k", 0.3362, 0, 0.2536], ["O", "1a", 0, 0, 0], ["N", "2d", "1/3", "2/3", 0.5]], "relaxed_in": "r²SCAN", "starting_structure": "a calculated one from the Alexandria database"}, "ground_state": {"method": "r²SCAN", "program": "dft", "energy_above_hull_meV_per_atom": 44, "magnetic_order": "none"}, "notes_on_the_results": {"notes": ["The plasma frequency is 2.63 eV in the ab plane and 2.50 along c, with a root mean square of 2.59. On their own k-mesh, these sums have 0.65 states per eV and atom at the Fermi level.", "The resistivity times λ is 19.7 × 10⁻¹⁶ Ω m² in the ab plane and 20.1 along c, with a harmonic mean of 19.8."]}, "run_times": {"this_property": ["r²SCAN single point with band energies (9 atoms, 392 k-points, bands at 88 k-points): 22 s on 4 vCPUs (AMD EPYC).", "r²SCAN single point with band energies, 6 runs (9 atoms, 392 k-points): from 9 s (bands at 205 k-points) to 43 s (bands at 1,312 k-points) on 16 vCPUs (AMD EPYC), summing to 1.9 min.", "BoltzTraP2, band interpolation and Boltzmann transport, 4 runs (9 atoms): from 3 s (6 bands, 88 irreducible k-points) to 14 s (7 bands, 1,312 irreducible k-points) on 4 vCPUs (AMD EPYC), summing to 26 s.", "Together these used 33 vCPU-minutes."]}}